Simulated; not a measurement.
{"formula": "Sc12PdIn3", "space_group": "P4/mmm", "property": "Bader charges", "method": {"name": "r²SCAN, with Bader's analysis of the density", "program": "our DFT code", "known_error": "In our tests on over 100 crystals, our DFT code's and VASP's mean charges of an element differed by 0.01 e in the median, and by about 0.3 e at most, in perchlorates, where our DFT code's match a calculation with all the electrons."}, "notes": ["Sites are numbered by element in the order of the structure's list, and are given only where an element's atoms differ by 0.05 e or more.", "A Bader charge is not an oxidation state: in a salt it's usually smaller, and in an alloy it also counts how the atoms share the space.", "Our own script averages the atoms' charges, and gives any maximum of the density on a bond between two like atoms of a non-metal or metalloid to those atoms.", "Electrons between the atoms, as in an electride, count as an atom's unless the density has a maximum there.", "The remaining notes are on the crystal's structure and ground state.", "r²SCAN can give a metal moments that are too large, or that the real one lacks, and can choose the wrong order."], "caution": "The crystal's structure or ground state is in some doubt; see the notes after the results.", "values": {"mean_charges_e": {"Sc": 0.9, "Pd": -2.96, "In": -2.42}, "charges_of_unlike_sites_e": {"Sc1": 0.09, "Sc2": 0.88, "Sc3": 1.0, "Sc4": 1.04, "Sc5": 0.92}, "mean_basin_volumes_Å3": {"Sc": 16.5, "Pd": 36.2, "In": 40.5}, "electrons_outside_the_atoms_per_formula_unit": 0.61}, "structure": {"cell": {"a": 4.535, "c": 17.512}, "sites": [["Sc", "1a", 0, 0, 0], ["Sc", "1b", 0, 0, 0.5], ["Sc", "2g", 0, 0, 0.2409], ["Sc", "4i", 0, 0.5, 0.1117], ["Sc", "4i", 0, 0.5, 0.3711], ["Pd", "1c", 0.5, 0.5, 0], ["In", "1d", 0.5, 0.5, 0.5], ["In", "2h", 0.5, 0.5, 0.2422]], "relaxed_in": "r²SCAN", "starting_structure": "a calculated one from the Alexandria database"}, "ground_state": {"method": "r²SCAN", "program": "our DFT code", "energy_above_hull_meV_per_atom": 73, "magnetic_order": "ferromagnetic", "kind_of_order_is_decided_in_this_method": false}, "notes_on_the_results": {"notes": ["The density has maxima away from the nuclei, whose 0.61 electrons per formula unit belong to no atom.", "The remaining notes are on the crystal's structure and ground state.", "The magnetic order is undecided, since the lowest states are too close to rank with confidence."]}, "run_times": {"this_property": ["Our DFT code, r²SCAN single point with Bader charges (16 atoms, 256 k-points, spin-polarised): 1.9 min on 16 vCPUs (Intel Xeon)."]}}